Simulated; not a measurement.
{"formula": "Mg2Pd6B", "space_group": "Fm-3m", "property": "Bader charges", "method": {"name": "r²SCAN, with Bader's analysis of the density", "program": "our DFT code", "known_error": "In our tests on over 100 crystals, our DFT code's and VASP's mean charges of an element differed by 0.01 e in the median, and by about 0.3 e at most, in perchlorates, where our DFT code's match a calculation with all the electrons."}, "notes": ["A Bader charge is not an oxidation state: in a salt it's usually smaller, and in an alloy it also counts how the atoms share the space.", "Our own script averages the atoms' charges, and gives any maximum of the density on a bond between two like atoms of a non-metal or metalloid to those atoms.", "Electrons between the atoms, as in an electride, count as an atom's unless the density has a maximum there."], "values": {"mean_charges_e": {"Mg": 1.62, "Pd": -0.6, "B": 0.34}, "mean_basin_volumes_Å3": {"Mg": 5.7, "Pd": 18.9, "B": 5.7}}, "structure": {"cell": {"a": 8.055}, "sites": [["Mg", "8c", 0.25, 0.25, 0.25], ["Pd", "24e", 0.2563, 0, 0], ["B", "4a", 0, 0, 0]], "relaxed_in": "r²SCAN", "starting_structure": "a calculated one from the Alexandria database"}, "ground_state": {"method": "r²SCAN", "program": "our DFT code", "energy_above_hull_meV_per_atom": 0, "magnetic_order": "none"}, "run_times": {"this_property": ["Our DFT code, r²SCAN single point with Bader charges (9 atoms, 9×9×9 k-mesh): 15 s on 4 vCPUs (AMD EPYC)."]}}